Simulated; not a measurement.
{"formula": "Li3Rh2US6", "space_group": "C2/m", "property": "band gap", "method": {"name": "HSE06, without phonons or spin–orbit coupling", "program": "dft", "known_error": "We have no test on such magnets, and in our tests on four magnetic dioxides of actinides HSE06 missed the measured gap by 0.3 eV on average."}, "notes": ["Whether the gap is direct is judged in the zone of the magnetic cell, which is twice as large as the crystal's primitive cell and folds its bands.", "HSE06 with spin–orbit coupling isn't set up here for magnets.", "Spin–orbit coupling, which is left out, splits a partly filled f shell, and may change this gap markedly.", "The remaining notes are on the crystal's structure and ground state.", "A partly filled 5f shell has several states in r²SCAN, and a calculation can end in one that is up to 0.1 eV per atom above the lowest, with another gap and another ranking of the magnetic orders.", "The ground state's moments on uranium are the spins alone, without the orbital moments that spin–orbit coupling brings. The real moments on uranium, and their order, may be quite different, or they may vanish.", "r²SCAN puts the filled 5f levels of uranium too high and the empty ones too low, so the real gap may be much wider than r²SCAN's.", "r²SCAN can choose the wrong magnetic order, or give one to a crystal that really has none."], "values": {"band_gap_eV": 0.4, "gap_type": "indirect", "least_direct_gap_eV": 0.6, "band_gap_with_spin_orbit_eV": null}, "structure": {"cell": {"a": 6.181, "b": 10.688, "c": 6.524, "beta": 108.25}, "sites": [["Li", "2a", 0, 0, 0], ["Li", "4g", 0, 0.334, 0], ["Rh", "4h", 0, 0.1671, 0.5], ["U", "2d", 0, 0.5, 0.5], ["S", "4i", 0.2112, 0, 0.7344], ["S", "8j", 0.2392, 0.1838, 0.2676]], "relaxed_in": "r²SCAN", "starting_structure": "a calculated one from the Alexandria database"}, "ground_state": {"method": "r²SCAN", "program": "dft", "energy_above_hull_meV_per_atom": 33, "band_gap_eV": 0.06, "band_gap_with_spin_orbit_eV": 0.0, "magnetic_order": "antiferromagnetic"}, "run_times": {"this_property": ["HSE06 single point with band energies, 3 runs (24 atoms, 18 k-points, spin-polarised): from 5.3 min (bands at 5 k-points) to 18 min (bands at 8 k-points) on 16 vCPUs, summing to 36 min.", "PBEsol+U single point, 2 runs (24 atoms, 8 k-points, spin-polarised): 39 to 41 s each on 4 vCPUs (Intel Xeon).", "PBEsol+U search for the lowest filling of the orbitals (24 atoms, 8 k-points, spin-polarised, light settings): 85 s on 4 vCPUs (Intel Xeon).", "Together these used 9.9 vCPU-hours."]}}